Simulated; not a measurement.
{"formula": "Sc5Co2IrIn2", "space_group": "P4/mbm", "property": "Bader charges", "method": {"name": "r²SCAN, with Bader's analysis of the density", "program": "our DFT code", "known_error": "In our tests on over 100 crystals, our DFT code's and VASP's mean charges of an element differed by 0.01 e in the median, and by about 0.3 e at most, in perchlorates, where our DFT code's match a calculation with all the electrons."}, "notes": ["A Bader charge is not an oxidation state: in a salt it's usually smaller, and in an alloy it also counts how the atoms share the space.", "Our own script averages the atoms' charges, and gives any maximum of the density on a bond between two like atoms of a non-metal or metalloid to those atoms.", "Electrons between the atoms, as in an electride, count as an atom's unless the density has a maximum there.", "The values leave out spin–orbit coupling.", "The remaining notes are on the crystal's structure and ground state.", "r²SCAN puts the magnetic metals Cr, Fe and Co too low in energy beside many of their compounds, so one that has been made can seem unstable, most of all where that element is among its competing phases.", "r²SCAN can give a metal moments that are too large, or that the real one lacks, and can choose the wrong order."], "structure": {"cell": {"a": 10.878, "c": 3.182}, "sites": [["Sc", "2c", 0, 0.5, 0.5], ["Sc", "8j", 0.0684, 0.1987, 0.5], ["Co", "4g", 0.3672, 0.8672, 0], ["Ir", "2a", 0, 0, 0], ["In", "4g", 0.1745, 0.6745, 0]], "relaxed_in": "r²SCAN", "starting_structure": "a calculated one from the Alexandria database"}, "values": {"mean_charges_e": {"Sc": 1.43, "Co": -1.63, "Ir": -2.25, "In": -0.82}, "mean_basin_volumes_Å3": {"Sc": 11.6, "Co": 21.2, "Ir": 30.0, "In": 28.9}}, "ground_state": {"method": "r²SCAN", "program": "our DFT code", "energy_above_hull_meV_per_atom": 136, "magnetic_order": "antiferromagnetic"}, "run_times": {"this_property": ["Our DFT code, r²SCAN single point with Bader charges (20 atoms, 256 k-points, spin-polarised): 2.7 min on 16 vCPUs (Intel Xeon)."]}}